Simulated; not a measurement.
{"formula": "NaSi", "space_group": "C2/c", "property": "dielectric response", "method": {"name": "r²SCAN perturbation theory, at 0 K", "program": "dft", "known_error": "In our tests against measurements, in r²SCAN, electronic permittivities of main-group and closed-shell compounds were typically 4% too high (65 crystals), and static ones under 20 were 4% off (85, mostly measured at room temperature)."}, "notes": ["In our tests on crystals that have gaps under 1.5 eV and no Pb or Bi, the electronic permittivity was up to 40% off.", "The indices and the reflectance, at normal incidence, hold well below the gap and above the vibrations, and the polarisability is by Clausius and Mossotti's relation. A single permittivity is a mean over directions, and the single index and the reflectance follow from the mean electronic permittivity. The principal indices are listed lowest first, and the birefringence is their spread.", "Tensors have x along a and y in the plane of a and b, and a Born tensor is that of the atom at its site's listed position, with a row for each direction of the field. An element's sites are numbered in the structure's order.", "The listed frequencies are harmonic, at Γ and transverse, with each degenerate set given once. Stability away from Γ wasn't calculated.", "The remaining notes are on the crystal's structure and ground state.", "The gap in r²SCAN is typically 20 to 30% too narrow, by our tests."], "caution": "Some of these results are doubtful; see the notes after them.", "values": {"static_permittivity": 14.3, "electronic_permittivity": 7.69, "ionic_permittivity": 6.63, "refractive_index": 2.77, "principal_refractive_indices": [2.737, 2.744, 2.839], "birefringence": 0.101, "reflectance_below_the_gap": 0.221, "electronic_polarisability_Å3_per_formula_unit": 7.81, "static_permittivity_tensor": [[13.9, 0, -0.9], [0, 16.2, 0], [-0.9, 0, 12.8]], "electronic_permittivity_tensor": [[7.76, 0, -0.28], [0, 7.53, 0], [-0.28, 0, 7.79]], "born_charges_e": [{"site": "Na1", "mean": 1.22, "tensor": [[1.01, -0.19, 0.05], [-0.23, 1.4, 0.17], [0.12, -0.01, 1.26]]}, {"site": "Na2", "mean": 1.16, "tensor": [[1.34, -0.28, -0.06], [-0.38, 1.05, 0.01], [-0.16, -0.03, 1.1]]}, {"site": "Si1", "mean": -1.2, "tensor": [[-1.34, 0.53, 0.42], [0.45, -1.21, -0.24], [0.44, -0.34, -1.05]]}, {"site": "Si2", "mean": -1.19, "tensor": [[-1.0, -0.37, -0.41], [-0.35, -1.24, -0.52], [-0.4, -0.62, -1.31]]}], "infrared_active_frequencies_cm-1": [79, 80, 92, 97, 112, 115, 125, 136, 150, 151, 160, 171, 188, 194, 205, 291, 318, 357, 376, 398, 504], "permittivity_that_each_adds": [1.28, 0.4, 0.11, 0.35, 0.34, 0.31, 1.13, 0.55, 0.02, 0.02, 0.28, 0.35, 0.63, 0.25, 0.52, 0.0, 0.01, 0.02, 0.03, 0.02, 0.0], "other_optical_frequencies_cm-1": [59, 72, 76, 77, 87, 99, 104, 111, 116, 128, 138, 152, 158, 159, 170, 175, 210, 214, 296, 325, 357, 379, 402, 504], "highest_polar_longitudinal_frequency_cm-1": 504}, "structure": {"cell": {"a": 12.096, "b": 6.43, "c": 11.062, "beta": 118.26}, "sites": [["Na", "8f", 0.1348, 0.0907, 0.4563], ["Na", "8f", 0.1455, 0.3358, 0.1439], ["Si", "8f", 0.0644, 0.1973, 0.6912], ["Si", "8f", 0.0951, 0.4557, 0.8583]], "relaxed_in": "r²SCAN", "starting_structure": "a measured one from the Crystallography Open Database"}, "measured": ["The measured highest Raman-active phonon that isn't an LO mode is 480 cm⁻¹, at room temperature, by Raman spectroscopy, on a powder (Quesada Cabrera et al., Journal of Solid State Chemistry, 2009).", "A measured frequency includes anharmonicity, which a harmonic one leaves out, and a mode that the measurement doesn't see can lie higher."], "ground_state": {"method": "r²SCAN", "program": "dft", "energy_above_hull_meV_per_atom": 0, "magnetic_order": "none"}, "notes_on_the_results": {"notes": ["The k-mesh may be coarse for the vibrations. It wasn't refined further, since a small error in their forces would change the static permittivity by under 4%.", "Of the 6.63 that the ions add to the mean permittivity, 1.28 comes from the vibration at 79 cm⁻¹ (kinetic energy 64% Na and 36% Si), 1.13 from that at 125 cm⁻¹ (71% Na and 29% Si) and 0.63 from that at 188 cm⁻¹ (65% Na and 35% Si). The polar vibrations' mean frequency, weighted by what each adds and taken over inverse squares, is 112 cm⁻¹.", "The lowest optical vibration's kinetic energy is 72% Na and 28% Si, and the highest one's 99% Si.", "The structure's symmetry forbids piezoelectricity."]}, "run_times": {"this_property": ["r²SCAN DFPT Γ-point phonons, permittivity and Born charges with their ground state (16 atoms, 48 k-points, further k-points of its own for the field's response): 78 s on 16 vCPUs (AMD EPYC)."]}}